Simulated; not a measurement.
{"formula": "BaSr7Ti8O24", "space_group": "Pm-3m", "property": "phonon spectrum", "method": {"name": "harmonic phonons by finite displacements in r²SCAN", "program": "Our DFT code for the forces and phonopy 4.13 for the interpolation, with our own scripts for the force constants and sums", "known_error": "In our tests of r²SCAN, 11 of 136 crystals with a measured structure had an imaginary mode, and in 7 crystals whose lowest mode was at 20i to 73i cm⁻¹, VASP's lay within 9 cm⁻¹ of it."}, "notes": ["The force constants are from frozen waves at 4 distinct wavevectors, on a superlattice that is at least 15 Å across.", "The LO–TO splitting is from Born charges and ε∞ found by perturbation theory in our DFT code with r²SCAN.", "The zone's boundary is listed only where a wave doubles the cell.", "But for a few atoms, the crystal's cell is nearly 8 copies of a smaller one.", "The smaller cell's bands and phonon branches are folded into this one's zone, so a gap may be direct, or a state or mode lie at Γ, only by that folding.", "The dispersion's lines are in the reciprocal axes of the conventional cell, and run from Γ up to the wave that doubles the primitive cell. A point with * is interpolated, which is least sure for the lowest branches, and can make a real mode imaginary. At ζ = 0 the longitudinal modes have their shift for that direction. Only the lowest and the highest modes are listed, and … stands for the rest.", "A negative frequency is an imaginary one.", "The remaining notes are on the crystal's structure and ground state.", "The gap in r²SCAN is typically 20 to 30% too narrow, by our tests."], "caution": "Some of these results are doubtful; see the notes after them.", "values": {"has_imaginary_modes": true, "most_imaginary_frequency_cm-1": -107, "most_imaginary_at": "Γ", "highest_frequency_cm-1": 830, "optical_frequencies_at_gamma_cm-1": [-107, -107, -107, 37, 37, 37, 48, 48, 48, 56, 71, 71, 71, 71, 71, 97, 101, 101, 105, 105, 105, 107, 107, 107, 110, 110, 110, 115, 115, 115, 117, 117, 117, 136, 136, 136, 161, 161, 161, 167, 167, 167, 170, 170, 170, 185, 185, 185, 255, 255, 255, 267, 267, 267, 274, 274, 277, 277, 277, 282, 293, 302, 302, 327, 327, 327, 330, 330, 330, 331, 331, 331, 343, 343, 343, 427, 430, 430, 430, 437, 437, 442, 442, 442, 465, 465, 471, 471, 474, 474, 474, 476, 480, 480, 480, 481, 481, 481, 488, 488, 488, 502, 502, 502, 525, 525, 525, 545, 545, 546, 743, 743, 743, 795, 795, 795, 830], "frequencies_at_zone_boundary_cm-1": {"X": [-58, -58, -45, -45, 65, 66, 67, 69, 84, 87, 102, 102, 102, 102, 106, 107, 107, 108, 108, 112, 112, 113, 118, 118, 119, 119, 121, 124, 124, 124, 126, 126, 129, 133, 153, 153, 162, 162, 164, 164, 168, 173, 176, 178, 178, 205, 225, 230, 236, 236, 239, 239, 246, 251, 253, 274, 274, 276, 278, 280, 284, 284, 289, 289, 293, 293, 296, 302, 332, 332, 333, 333, 360, 360, 364, 364, 392, 392, 393, 393, 405, 408, 408, 409, 457, 458, 459, 461, 462, 462, 462, 466, 466, 467, 469, 480, 485, 485, 498, 498, 501, 502, 502, 503, 512, 512, 518, 518, 521, 522, 526, 526, 739, 772, 773, 773, 783, 783, 814, 821], "M": [30, 38, 38, 47, 91, 91, 91, 92, 107, 110, 110, 111, 112, 112, 116, 118, 119, 122, 122, 122, 123, 123, 123, 124, 124, 127, 128, 128, 150, 163, 163, 163, 164, 166, 170, 170, 175, 175, 177, 191, 191, 192, 193, 201, 203, 216, 216, 223, 234, 234, 238, 244, 244, 250, 253, 253, 288, 288, 292, 292, 296, 302, 302, 310, 312, 313, 313, 316, 329, 331, 333, 333, 350, 350, 352, 354, 389, 389, 390, 393, 393, 395, 401, 401, 410, 410, 410, 410, 477, 477, 479, 481, 487, 488, 488, 496, 496, 496, 496, 498, 498, 503, 503, 503, 504, 504, 506, 507, 514, 516, 516, 530, 762, 778, 778, 794, 795, 805, 805, 812], "R": [103, 103, 103, 105, 105, 105, 107, 107, 107, 107, 108, 108, 108, 108, 108, 108, 112, 112, 112, 112, 112, 115, 115, 115, 159, 159, 161, 161, 161, 165, 165, 165, 177, 177, 177, 179, 179, 179, 183, 183, 183, 187, 192, 197, 197, 221, 221, 221, 296, 296, 296, 297, 297, 297, 298, 298, 298, 300, 300, 301, 301, 302, 302, 302, 303, 303, 303, 304, 304, 308, 308, 308, 372, 372, 375, 375, 375, 375, 375, 375, 375, 375, 376, 376, 376, 379, 379, 379, 483, 483, 483, 489, 492, 492, 492, 492, 494, 494, 494, 498, 498, 498, 502, 502, 504, 504, 504, 515, 515, 516, 516, 516, 782, 795, 795, 795, 805, 805, 805, 816]}, "dispersion_cm-1": {"(ζ, 0, 0)": {"ζ = 0": [-107, -107, 0, 0, 0, 37, 37, 37, 48, 48, 48, 56, 71, 71, 71, 71, 71, 97, 101, 101, 105, 105, 105, 107, 107, 107, 110, 110, 110, 115, 115, 115, 116, 117, 117, "…", 731, 743, 743, 769, 795, 795, 795, 830], "ζ = 1/4*": [-89, -89, 37, 37, 47, 54, 54, 58, 71, 73, 78, 80, 88, 91, 91, 106, 107, 107, 107, 107, 110, 110, "…", 753, 753, 771, 794, 794, 802, 828], "ζ = 1/2": [-58, -58, -45, -45, 65, 66, 67, 69, 84, 87, 102, 102, 102, 102, 106, 107, 107, 107, 107, 112, 112, 113, "…", 772, 773, 773, 783, 783, 814, 821]}, "(ζ, ζ, 0)": {"ζ = 0": [-107, -107, 0, 0, 0, 37, 37, 37, 48, 48, 48, 56, 71, 71, 71, 71, 71, 97, 101, 101, 105, 105, 105, 107, 107, 107, 110, 110, 110, 115, 115, 115, 116, 117, 117, "…", 731, 743, 743, 769, 795, 795, 795, 830], "ζ = 1/4*": [-71, 46, 50, 50, 75, 83, 86, 93, 94, 97, 100, 102, 102, 106, 106, "…", 773, 796, 800, 801, 827], "ζ = 1/2": [30, 38, 38, 47, 91, 91, 91, 92, 107, 110, 110, 111, 112, 112, 115, 118, 119, 122, 122, 122, "…", 778, 778, 794, 795, 805, 805, 812]}, "(ζ, ζ, ζ)": {"ζ = 0": [-107, -107, 0, 0, 0, 37, 37, 37, 48, 48, 48, 56, 71, 71, 71, 71, 71, 97, 101, 101, 105, 105, 105, 107, 107, 107, 110, 110, 110, 115, 115, 115, 116, 117, 117, "…", 731, 743, 743, 769, 795, 795, 795, 830], "ζ = 1/4*": [60, 60, 91, 91, 95, 100, 101, 101, 105, 108, 108, 109, 109, 109, 112, 112, 113, 114, 114, 114, 116, 118, "…", 767, 767, 778, 802, 802, 802, 826], "ζ = 1/2": [103, 103, 103, 105, 105, 105, 107, 107, 107, 107, 108, 108, 108, 108, 108, 108, 112, 112, 112, 112, 112, 115, 115, 115, 159, 159, 161, 161, 161, 165, 165, 165, 177, 177, 177, 179, 179, 179, "…", 516, 516, 516, 782, 795, 795, 795, 805, 805, 805, 816]}}, "density_of_states": {"bin_width_cm-1": 50, "percent_of_modes": [1, 6, 19, 10, 9, 7, 8, 7, 6, 12, 8, 0, 0, 0, 1, 4, 2], "percent_imaginary": 0.6}, "mean_frequency_cm-1": null, "zero_point_energy_meV_per_atom": null, "vibrational_entropy_J_per_K_mol_atoms": null, "isochoric_heat_capacity_J_per_K_mol_atoms": null}, "structure": {"cell": {"a": 7.836}, "sites": [["Ba", "1a", 0, 0, 0], ["Sr", "1b", 0.5, 0.5, 0.5], ["Sr", "3c", 0, 0.5, 0.5], ["Sr", "3d", 0.5, 0, 0], ["Ti", "8g", 0.2513, 0.2513, 0.2513], ["O", "12i", 0, 0.2532, 0.2532], ["O", "12j", 0.5, 0.2513, 0.2513]], "relaxed_in": "r²SCAN", "starting_structure": "a calculated one from the Materials Project"}, "ground_state": {"method": "r²SCAN", "program": "our DFT code", "energy_above_hull_meV_per_atom": 3, "magnetic_order": "none"}, "notes_on_the_results": {"notes": ["There are imaginary modes at 2 of the 4 wavevectors that were calculated. The lowest calculated mode is 107i cm⁻¹ at Γ. It has 64% of its kinetic energy on O and 33% on Ti. O moves furthest. So the crystal would distort at 0 K, unless zero-point motion prevents it. Heat can make such a structure stable, which harmonic phonons can't show.", "The optical frequencies at Γ are without the shift of the longitudinal modes, which takes none above the highest.", "The sums over the modes don't count as values, since they need every mode to be real. With every imaginary mode, which is 0.6% of all, taken as a real one of the same size, the sums over the zone give a mean frequency of 314 cm⁻¹, a zero-point energy of 58.4 meV per atom, and at 298 K an entropy of 22.7 and a heat capacity of 20.1 J/(K·mol of atoms). The lowest gap in the spectrum runs from 546 to 731 cm⁻¹."]}, "run_times": {"this_property": ["Our DFT code, r²SCAN single point (40 atoms, 4×4×4 k-mesh): 35 s on 4 vCPUs (AMD EPYC).", "Our DFT code, r²SCAN single point, 35 runs: from 30 s (40 atoms, 4×4×4 k-mesh) to 1.8 min (80 atoms, 32 k-points) on 16 vCPUs, summing to 35 min.", "Our DFT code, r²SCAN DFPT permittivity and Born charges with their ground state (40 atoms, 32 k-points, further k-points of its own for the field's response): 51 s on 16 vCPUs (AMD EPYC).", "phonopy, phonon spectrum and thermal properties from given force constants (40 atoms): 5 s on 4 vCPUs (AMD EPYC).", "phonopy, phonon density of states from given force constants (40 atoms): 2 s on 4 vCPUs (AMD EPYC).", "phonopy, phonon dispersion from given force constants (40 atoms): 2 s on 4 vCPUs (AMD EPYC).", "Together these used 9.6 vCPU-hours."]}}